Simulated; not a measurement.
{"formula": "GaRhMoO6", "space_group": "P4_2nm", "property": "band gap", "method": {"name": "HSE06, without phonons or spin–orbit coupling, but for the values that name the coupling", "program": "dft"}, "values": {"band_gap_eV": 1.51, "gap_type": "direct", "valence_top_at": "A", "conduction_bottom_at": "A", "least_direct_gap_eV": 1.51, "band_gap_with_spin_orbit_eV": 1.48}, "structure": {"cell": {"a": 4.612, "c": 8.906}, "sites": [["Ga", "2a", 0, 0, 0], ["Rh", "2a", 0, 0, 0.3326], ["Mo", "2a", 0, 0, 0.6619], ["O", "4c", 0.1915, 0.1915, 0.8259], ["O", "4c", 0.1996, 0.1996, 0.1626], ["O", "4c", 0.2024, 0.2024, 0.5092]], "relaxed_in": "r²SCAN", "starting_structure": "a calculated one from the Alexandria database"}, "ground_state": {"method": "r²SCAN", "program": "dft", "energy_above_hull_meV_per_atom": 43, "band_gap_eV": 0.41, "magnetic_order": "none"}, "notes_on_the_results": {"notes": ["The valence bands are as high at M, to within 0.01 eV.", "The gap with spin–orbit coupling is HSE06's, less the 0.03 eV that the coupling takes from the gap in r²SCAN on this structure."], "on_the_method": {"known_error": "In our tests on 13 compounds of Ru, Rh or Os without moments, to which it gave under 2.3 eV, HSE06's gap was always wider than the measured one, by 0.35 eV on average."}}, "run_times": {"this_property": ["HSE06 single point with band energies (18 atoms, 72 k-points, bands at 3 k-points): 43 s on 16 vCPUs (AMD EPYC).", "r²SCAN+SOC single point with band energies (18 atoms, 72 k-points, with a search for the band edges over many further k-points): 48 s on 16 vCPUs (AMD EPYC).", "Together these used 24 vCPU-minutes.", "Of these, the runs added for a study of the band edges with spin–orbit coupling (methods run: r²SCAN+SOC) used 13 vCPU-minutes.", "A calculation may also rest on runs that weren't added for it."]}}